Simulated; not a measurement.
{"formula": "Y2AuC", "space_group": "P6_3/mmc", "property": "Mössbauer parameters", "of": {"nucleus": "197Au"}, "method": {"name": "r²SCAN", "program": "dft", "known_error": "Those of linear gold(I) were 11 to 38% too small, and those of square-planar gold(III) up to 1.9 mm/s off, most of all where the measured one is near zero."}, "notes": ["Spin–orbit coupling is left out, which can move the gradients at and beside Au. In our tests it moved some heavy elements' by next to nothing, and Bi's in Bi₂Se₃ by over half.", "The line was fitted to shifts from −1.47 to +2.45 mm/s, so one outside that range may be further off."], "structure": {"cell": {"a": 3.704, "c": 13.837}, "sites": [["Y", "4f", "1/3", "2/3", 0.596], ["Au", "2c", "1/3", "2/3", 0.25], ["C", "2a", 0, 0, 0]], "relaxed_in": "r²SCAN", "starting_structure": "a calculated one from the Open Quantum Materials Database"}, "values": {"sites": {"Au": {"isomer_shift_mm_per_s": null, "quadrupole_splitting_mm_per_s": 1.68, "Vzz_1e21_V_per_m2": 15.9, "asymmetry": 0, "Vzz_axis": "along c"}}}, "ground_state": {"method": "r²SCAN", "program": "dft", "energy_above_hull_meV_per_atom": 82, "magnetic_order": "none"}, "notes_on_the_results": {"notes": ["The parameters are for atoms at rest. Velocities are for the γ ray of 77.3 keV. The splitting has the sign of eQVzz, for the ground level's tabulated quadrupole moment Q of +547 mb (Stone, IAEA, INDC(NDS)-0833, 2021).", "At Au the isomer shift comes out as +8.55 mm/s.", "By Löwdin's projections in the DFT code, Au's d orbitals hold 9.67 electrons, and dxy + dx²−y² − (dxz + dyz)/2 − dz² is +0.04, with z along the axis of Vzz. These counts move charge from anions to cations, so they compare only between sites with like neighbours, and to about 0.03 electron. A positive imbalance makes Vzz more positive, but uneven p orbitals, which aren't counted, often outweigh it.", "The isomer shift is against a source in Pt, from the density at the nucleus by a straight line that is fitted to the measured shifts of 12 sites. It misses those by nearly a fifth of their range, so the shift isn't given as a value."]}, "run_times": {"this_property": ["r²SCAN single point with electric field gradients (8 atoms, 2,904 k-points): 53 s on 4 vCPUs (Intel Xeon).", "r²SCAN single point with electric field gradients on a coarser k-mesh as a check (8 atoms, 1,445 k-points): 31 s on 4 vCPUs (Intel Xeon).", "r²SCAN single point (8 atoms, 676 k-points): 25 s on 4 vCPUs (Intel Xeon).", "Together these used 7.3 vCPU-minutes."]}}